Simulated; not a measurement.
{"formula": "Sc2Ti4Ni3N3", "space_group": "C2/c", "property": "electric field gradients and quadrupole couplings", "method": {"name": "r²SCAN", "program": "our DFT code", "known_error": "In our tests on 74 crystals, 83 quadrupole couplings of various elements lay typically 10% from the measured ones, and within 25% four times in five, though small ones can be far off."}, "notes": ["The gradients are for atoms at rest. Vzz is the tensor's principal value of largest size. A coupling is the size of eQVzz/h, for the isotope's tabulated quadrupole moment Q (Stone, IAEA, INDC(NDS)-0833, 2021). A site's number counts its element's sites in the structure's order."], "caution": "Some of these results are doubtful; see the notes after them.", "values": {"sites": {"Sc": {"Vzz_1e21_V_per_m2": 0.88, "asymmetry": 0.47, "Vzz_axis": "at 43° to its shortest bond (to N)", "isotope": "45Sc", "quadrupole_coupling_size_MHz": 4.7, "highest_NQR_line_MHz": 0.983}, "Ti1": {"Vzz_1e21_V_per_m2": -1.89, "asymmetry": 0.07, "isotope": "49Ti", "quadrupole_coupling_size_MHz": 11.3, "highest_NQR_line_MHz": 2.41}, "Ti2": {"Vzz_1e21_V_per_m2": -1.95, "asymmetry": 0.14, "isotope": "49Ti", "quadrupole_coupling_size_MHz": 11.6, "highest_NQR_line_MHz": 2.49}, "Ni1": {"Vzz_1e21_V_per_m2": 4.13, "asymmetry": 0.67, "isotope": "61Ni", "quadrupole_coupling_size_MHz": 16.2, "highest_NQR_line_MHz": 8.67}, "Ni2": {"Vzz_1e21_V_per_m2": 4.41, "asymmetry": 0.55, "isotope": "61Ni", "quadrupole_coupling_size_MHz": 17.3, "highest_NQR_line_MHz": 9.07}, "N1": {"Vzz_1e21_V_per_m2": 1.02, "asymmetry": 0.07, "isotope": "14N", "quadrupole_coupling_size_MHz": 0.506, "highest_NQR_line_MHz": 0.389}, "N2": {"Vzz_1e21_V_per_m2": -0.83, "asymmetry": 0.6, "isotope": "14N", "quadrupole_coupling_size_MHz": 0.409, "highest_NQR_line_MHz": 0.368}}}, "structure": {"cell": {"a": 8.978, "b": 5.186, "c": 13.069, "beta": 103.61}, "sites": [["Sc", "8f", 0.0413, 0.0828, 0.8808], ["Ti", "8f", 0.1123, 0.4106, 0.088], ["Ti", "8f", 0.2235, 0.4184, 0.4123], ["Ni", "4e", 0, 0.4289, 0.25], ["Ni", "8f", 0.2444, 0.1606, 0.25], ["N", "4c", 0.25, 0.25, 0], ["N", "8f", 0.0842, 0.2525, 0.5]], "relaxed_in": "r²SCAN", "starting_structure": "a calculated one from the Open Quantum Materials Database"}, "ground_state": {"method": "r²SCAN", "program": "our DFT code", "energy_above_hull_meV_per_atom": 102, "magnetic_order": "none"}, "notes_on_the_results": {"notes": ["The gradient at Ni1 and Ni2 is less sure than the known error says. In our repeats of gradients over 0.3 × 10²¹ V/m² that passed our other checks, our DFT code's and VASP's sizes differed by over a quarter at 17 of 48 sites of Ni and 12 of 44 of Ir, against 4% of all others.", "At Ti1, Ti2, Ni1, Ni2, N1 and N2, a coarser mesh of k-points may change the gradient by up to a quarter, or by 0.04 × 10²¹ V/m² where it is small."]}, "run_times": {"this_property": ["Our DFT code, r²SCAN single point with electric field gradients, 2 runs (24 atoms): 73 s (300 k-points) and 86 s (720 k-points) on 16 vCPUs (Intel Xeon)."]}}